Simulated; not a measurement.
{"fragment": "Si", "formula": "Si", "covered_by": "Si*, 10 in the cell, or 9.9 a nm²", "face": "Rh(111)", "about": "Part of a network of reactions for the thermal atomic layer deposition of Rh on itself. The slab was cut from the crystal at rev-vdW-DF2's lattice (a = 3.811 Å), and is 6.6 Å thick, with its lowest 50% of atoms held. In rev-vdW-DF2's tests of this slab with Cl, CO and an adatom, a finer k-mesh than the energies' moved an energy of adsorption by up to 0.01 eV (0.6%), a wider cell (where the site was the same) by 0.04 eV (2.1%), and more held layers by 0.06 eV (3.0%), where the percentages are of those energies' mean size. The clean slab has no moment in rev-vdW-DF2, but r²SCAN+rVV10 has a magnetic state that is 3 meV an atom lower, which isn't used.", "method": "Plane-wave PAW DFT in our DFT code. rev-vdW-DF2 made the structures and vibrations, from starts that learned potentials proposed, and r²SCAN+rVV10, optB88-vdW and RPBE are single points on those structures. optB88-vdW is close kin to rev-vdW-DF2, so their agreement shows little. RPBE has no dispersion, so it binds large fragments too weakly, to the slab and to each other. A star marks what is adsorbed. Energies are electronic, with no zero-point energy unless they say so. PET-MAD ran with D3 dispersion. The slab is Rh64, with its lowest 32 atoms held, in a cell of 1.01 nm² by 22.5 Å, with a dipole correction. Its k-mesh is 2×2 shifted for structures and 3×3 shifted for energies, which are extrapolated from a Gaussian smearing of 0.2 eV. Each energy had a search for lower electronic states. rev-vdW-DF2's also tested for a magnet, and the other methods have spin only where it found one. In a bond or a structure the slab's atoms are marked (s) and the layer's (l), and z is from the slab's highest atom under the layer alone. Atoms count as bonded within 1.22 times the sum of their covalent radii plus 0.1 Å, and hollows of different stacking aren't told apart. Wavenumbers are with the slab held still, so by the reduced mass the stretch of a bond to one of its atoms is too low, by up to about half where that atom is much the lighter. The layer is held still too, so the stretch of a heavy atom's bond to one of its light atoms can be several times too low. The layer serves as the surface. Its atoms stay near their places in the lowest arrangement found in which all touch the slab, and none of the slab's moves by over about 1.8 Å. Each energy is taken against that layer alone. Whatever the equation names is added to the whole layer. Whether such a layer would form, or last at a process's temperature, isn't tested here.", "the_layer_alone_in_rev-vdW-DF2": {"copies_by_their_bonds": {"Si to 3 Rh": 10}, "contacts_of_bonding_length_between_copies": {"Si–Si": 10}}, "known_errors": ["Against 9 binding energies of H, O and small molecules on Ru, Rh and Ir, derived from measurements, the mean absolute error was 0.33 eV (29% of the mean size) in rev-vdW-DF2, 0.49 (43%) in r²SCAN+rVV10, 0.33 (29%) in optB88-vdW and 0.29 (25%) in RPBE. In rev-vdW-DF2, all of them were too strong. RPBE's error is mostly that of NH₃ and two alkanes, which it binds too weakly or not at all. In rev-vdW-DF2, 7 differences between them of over 0.2 eV (0.61 on average) were 25% off, and 100% had the right sign. So rev-vdW-DF2 missed our pass mark (0.2 eV and 25%, with differences under 50% off and 85% right in sign). Trends between faces are barely tested. No measured case had a halogen, a precursor or a large ligand, or was on Mo or a compound.", "No measured case had B, Si, P, a bare cluster or a C–C scission, and the error in an energy of formation grows with each atom.", "That check is of clean faces. Among spectators only two values were checked, water's binding among O on Ru and CO's barrier to burning among O on Rh (with 0.44 of a layer, against the measured 0.5), and the mean absolute error was 0.18 eV (20% of the mean size) in rev-vdW-DF2, 0.33 (37%) in r²SCAN+rVV10, 0.18 (21%) in optB88-vdW and 0.27 (30%) in RPBE. These are too few for a pass.", "A lower arrangement may exist. A fragment that is no step's reactant has seldom had such a start.", "Of 161 random states and tops on covered faces, a search twice as long from another seed found one lower by over 0.1 eV for 29 (18%), by 1.12 eV at most, and only a higher one for 25. It found one for 1 of the 2 that had none.", "In 14 random cases with no spin in the narrower cells, VASP's r²SCAN+rVV10 gave the saddles' heights over their two ends within 0.008 eV of this program's on average (1.0% of their mean size), and 0.04 eV at worst."], "search": "The learned potential PET-MAD relaxed 32 starts. Another learned potential relaxed the lowest again, with more starts. DFT relaxed 5 of the proposed structures.", "reaction": "SiH4(g) → Si* + 2 H2(g)", "its_energy_eV": {"covered": {"rev-vdW-DF2": -0.65, "r²SCAN+rVV10": -0.59, "optB88-vdW": -0.45, "RPBE": -0.34, "range": "0.31 eV, 61% of their mean size (0.20 eV without RPBE)", "signs": "agree"}, "clean": {"rev-vdW-DF2": -1.49, "r²SCAN+rVV10": -1.54, "optB88-vdW": -1.37, "RPBE": -1.06}}, "rise_from_the_clean_face_eV": {"rev-vdW-DF2": 0.84, "r²SCAN+rVV10": 0.95, "optB88-vdW": 0.92, "RPBE": 0.71, "range": "0.24 eV, 28% of their mean size (0.11 eV without RPBE)", "signs": "agree"}, "in_rev-vdW-DF2": {"bonded": "Si to 3 Rh and 2 Si", "bonded_on_the_clean_face": "Si to 3 Rh", "bonds_to_the_slab_Å": {"Si1–Rh(s)": [2.37, 2.45, 2.46], "Si1–Si(l)": [2.73, 2.79]}, "bader_charge_e": 0.53, "work_function_eV": {"the_layer_alone": 5.16, "with_it": 5.19}, "wavenumbers_cm-1": "164 185 276", "structure_Å": "Si1 0.00 0.00 1.89; Rh(s) 1.55 -0.55 0.08; Rh(s) 0.18 1.80 0.22; Rh(s) -1.18 -0.56 -0.08; Si(l) 1.50 -2.27 1.86; Si(l) -2.49 -1.26 1.81"}, "run_times": ["a search for a fragment's layers with the learned potential PET-MAD (84 atoms): 1,274 s on 16 vCPUs (AMD EPYC).", "anneals by molecular dynamics, and relaxations with a learned potential, and not DFT (74 atoms): 108 s on one shared H100.", "relaxations with a learned potential, and not DFT, 2 runs (74 to 75 atoms): 1 to 7 s each on one shared H100.", "rev-vdW-DF2 relaxation of a slab in our DFT code, 10 runs (74 to 75 atoms): 38 to 112 s each on 16 vCPUs (AMD EPYC, Intel Xeon).", "rev-vdW-DF2 single point on a slab in our DFT code, with a search for lower electronic states, 3 runs (74 to 75 atoms): 18 to 341 s each on 16 vCPUs (AMD EPYC).", "a search for a fragment's poses with the learned potential PET-MAD (75 atoms): 126 s on 16 vCPUs (AMD EPYC).", "r²SCAN+rVV10 single point on a slab in our DFT code, with a search for lower electronic states, 2 runs (74 to 75 atoms): 105 to 129 s each on 16 vCPUs (AMD EPYC).", "optB88-vdW single point on a slab in our DFT code, with a search for lower electronic states, 2 runs (74 to 75 atoms): 39 s each on 16 vCPUs (AMD EPYC).", "RPBE single point on a slab in our DFT code, with a search for lower electronic states, 2 runs (74 to 75 atoms): 46 s each on 16 vCPUs (AMD EPYC, Intel Xeon).", "rev-vdW-DF2 force constants of an adsorbate by finite differences in our DFT code (75 atoms): 108 s on 16 vCPUs (AMD EPYC)."]}